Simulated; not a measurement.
{"formula": "BaPdAgIn", "space_group": "R3m", "property": "Bader charges", "method": {"name": "r²SCAN, with Bader's analysis of the density", "program": "our DFT code", "known_error": "In our tests on over 100 crystals, our DFT code's and VASP's mean charges of an element differed by 0.01 e in the median, and by about 0.3 e at most, in perchlorates, where our DFT code's match a calculation with all the electrons."}, "notes": ["A Bader charge is not an oxidation state: in a salt it's usually smaller, and in an alloy it also counts how the atoms share the space.", "Our own script averages the atoms' charges, and gives any maximum of the density on a bond between two like atoms of a non-metal or metalloid to those atoms.", "Electrons between the atoms, as in an electride, count as an atom's unless the density has a maximum there."], "structure": {"cell": {"a": 4.754, "c": 16.795}, "sites": [["Ba", "3a", 0, 0, 0], ["Pd", "3a", 0, 0, 0.1926], ["Ag", "3a", 0, 0, 0.8036], ["In", "3a", 0, 0, 0.5126]], "relaxed_in": "r²SCAN", "starting_structure": "a calculated one from the Alexandria database"}, "values": {"mean_charges_e": {"Ba": 1.27, "Pd": -0.87, "Ag": -0.52, "In": 0.12}, "mean_basin_volumes_Å3": {"Ba": 30.2, "Pd": 26.6, "Ag": 26.3, "In": 26.4}}, "ground_state": {"method": "r²SCAN", "program": "our DFT code", "energy_above_hull_meV_per_atom": 40, "magnetic_order": "none"}, "run_times": {"this_property": ["Our DFT code, r²SCAN single point with Bader charges (4 atoms, 1,960 k-points): 41 s on 4 vCPUs (Intel Xeon)."]}}